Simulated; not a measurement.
{"formula": "BP", "crystal": "BP", "space_group": "F-43m", "property": "how much a point defect lowers the lattice thermal conductivity", "of": {"defect": "H on P's site", "site": "4c (0.25, 0.25, 0.25)", "charge": -1, "unpaired_electrons": 1, "guest's_distance_from_that_site_in_r²SCAN_Å": 0.85, "masses_amu": {"H": 1.0, "P": 31.0}, "1e20_per_cm3_as_percent_of_the_atoms": 0.12}, "series": ["Defects on P's site in BP, at a charge of −1, as scatterers of heat", "H on P's site in BP, at each charge, as a scatterer of heat", "H on P's site in different crystals, at a charge of −1, as a scatterer of heat"], "method": {"programs": "VASP 6.6.1 for the forces, phono3py 4.13 for three-phonon scattering and the Boltzmann equation, FourPhonon 1.3 for four-phonon scattering, and our own scripts for the sum over the three lowest branches, isotope scattering (by Tamura's formula), relaxations, force constants and T-matrix", "steps": ["The defect's spin and starting structure were taken from a separate search of ours in VASP, among several structures. By that search's energies in r²SCAN, set against HSE06's band edges, this is its stable charge for Fermi levels from 1.41 to 1.96 eV above the valence-band top, in a gap of 1.96 eV.", "It was relaxed in r²SCAN in supercells of 64 and 216 sites, and from r²SCAN's structure in HSE06 and in PBEsol in 64, each at that method's own lattice constants, in a uniform background charge, with its spin held. Since one k-point can distort a defect in the small supercell, r²SCAN relaxed it there with 4 symmetric ones, and the force that one alone then leaves was taken out of the other two methods' relaxations. Its distances and stretching constants are given for the large supercell in r²SCAN, and for the small one in the other two. ", "In each of those, force constants were calculated for the guest and its first neighbours, and for any far-moved or spin-bearing atoms and their neighbours, by moves of ±0.02 Å, with symmetry used for equivalent atoms. In r²SCAN's small supercell that was done for the nearest 17 atoms, out to about the second neighbours, and every method takes the outer ones' part from there. HSE06 and PBEsol take the change from the small supercell to the large one from r²SCAN. Further out, to about 9 Å, the change in the force constants comes from the defect's strain and the pure crystal's third-order constants.", "Each phonon's rate of scattering is the T-matrix's, which holds to all orders for one defect in an endless crystal (after Mingo and others, 2010). It's averaged over the defect's orientations, multiplied by the concentration, and added to the phonon's other rates. A rate that is given for a frequency is a weighted mean over the phonons within about 12% of it, each scaled to it as the fourth power (or within about 20% and as the square, for the pure crystal's). So near a sharp resonance it can be far from the rate at that very frequency. Mass and bonds interfere, so their separate parts don't add up to the whole. A resonance here is a frequency at which one scattering channel's phase shift rises through an odd multiple of π/2, where that channel scatters as strongly as it can. It may be sharp or very broad, and is counted only if the shift goes on by at least 0.1π before it falls back. The shifts are found with the crystal's spectrum smoothed over about 0.2% of its highest frequency, so a resonance that needs a sharper feature of that spectrum, such as a flat band's edge, isn't counted. In 200 tests on coarser grids of frequencies and wavevectors, 96% gave the same result within 3%. In the others the lowest resonance moved by up to 60%, or was found on only one grid.", "The pure crystal was relaxed in each method, at 0 K and with no thermal expansion. HSE06's was relaxed in r²SCAN with the hybrid's change in the forces and stress added, as found in a supercell of 64 atoms.", "Its harmonic force constants come from moving each atom by ±0.02 Å, in r²SCAN in a supercell of 216 atoms. HSE06's and PBEsol's are those, plus the method's own difference from r²SCAN in 64 atoms. Each supercell has one k-point, away from Γ, and a cutoff of 420 eV. The dipoles' long-range part has VASP's Born charges in PBEsol, and the electronic permittivity in r²SCAN from our DFT code.", "Its third- and fourth-order constants were fitted to the forces in small, randomly shaken supercells, in r²SCAN and in PBEsol. HSE06 has no fit of its own. It takes r²SCAN's, with the third order multiplied by 1.04, the ratio of the two methods' cubic forces in one shaken supercell.", "The conductivity is the lattice's alone, with three-phonon, four-phonon and natural isotope scattering, and is a mean over directions unless one is named. Relaxation times were summed over a mesh of 29,791 wavevectors, except in the three lowest branches, which our own script summed over 6,000 distinct ones that crowd towards Γ. There the three- and four-phonon rates are interpolated, with the three-phonon ones near Γ calculated on meshes two and four times as fine. For longer waves than were calculated, both are taken to fall as the square of the frequency. What the full solution of the Boltzmann equation adds to the relaxation times' result was taken from a mesh of 9,261 wavevectors, and the tunnelling between branches was added."], "known_error": "This method missed our pass mark against measurements at 300 K. For 11 impurities that give few free carriers, r²SCAN's added thermal resistivity is typically off by a factor of 1.6, either way, where the mark was 1.5. The worst three are off by 2.5 to 3, and the conductivity itself typically by 22%. Of 21 pairs of their samples that differ clearly, 15 are in the right order. A twelfth impurity gave no result. It's much worse for dopants that give free carriers. For five in Si, 3C-SiC and GaN, the measured added resistivity is typically four times r²SCAN's, and can be far more, probably because the carriers' own scattering is left out. So these values aren't those of a crystal with that many free carriers. The change in the force constants is cut off beyond the nearest atoms, in every method alike. Against r²SCAN's own forces for a frozen sound wave, on ten dopants, that put the bonds' part of the scattering off by about 10% in the middle of the acoustic band, and by a typical factor of 1.5 (2.7 at worst) at the lowest frequencies tested, either way. Against published calculations of 12 defects, r²SCAN's added resistivity is within 40% for nine. For three shallow dopants it's about two to four times smaller than theirs, which we haven't explained."}, "results": {"r²SCAN": {"mean_conductivity_at_300_K_without_free_carriers_W_per_m_K": {"pure": 452, "1e17 per cm³": 450, "1e18 per cm³": 434, "1e19 per cm³": 340, "1e20 per cm³": 153, "1e21 per cm³": 51.1}, "defects_per_cm3_that_lower_it_by": {"a tenth": 3e+18, "half": 4e+19}, "with_1e20_defects_per_cm3": {"fall_at_300_K_percent": 66, "added_thermal_resistivity_at_300_K_m_K_per_kW": 4.3, "conductivity_at_300_K_with_part_of_the_scattering_W_per_m_K": {"the change of mass alone": 311, "the change of the bonds alone": 130}, "other_conductivities_W_per_m_K": {"at 200 K": {"pure": 903, "with_defects": 241}, "at 400 K": {"pure": 297, "with_defects": 119}, "at 600 K": {"pure": 177, "with_defects": 87.8}, "with boundaries that limit free paths to 20 nm, at 300 K": {"pure": 34.1, "with_defects": 24.8}, "with boundaries that limit free paths to 100 nm, at 300 K": {"pure": 105, "with_defects": 51.4}, "with boundaries that limit free paths to 1000 nm, at 300 K": {"pure": 272, "with_defects": 90.1}}, "below_which_half_of_the_heat_is_carried_by_relaxation_times_at_300_K": {"frequency_THz": {"pure": 5.7}, "free_path_nm": {"pure": 540}}, "mean_scattering_rates_of_phonons_at_300_K_per_ns": {"1.5 THz": {"by_the_defects": 0.24, "by_their_mass_alone": 0.031, "by_their_bonds_alone": 0.22, "in_the_pure_crystal": 2.3}, "2 THz": {"by_the_defects": 0.76, "by_their_mass_alone": 0.096, "by_their_bonds_alone": 0.8, "in_the_pure_crystal": 4.8}, "3 THz": {"by_the_defects": 4.1, "by_their_mass_alone": 0.46, "by_their_bonds_alone": 11, "in_the_pure_crystal": 7.2}, "4 THz": {"by_the_defects": 15, "by_their_mass_alone": 1.4, "by_their_bonds_alone": 160, "in_the_pure_crystal": 6.8}, "6 THz": {"by_the_defects": 96, "by_their_mass_alone": 6.7, "by_their_bonds_alone": 150, "in_the_pure_crystal": 15}, "8 THz": {"by_the_defects": 140, "by_their_mass_alone": 26, "by_their_bonds_alone": 130, "in_the_pure_crystal": 36}}}, "lowest_resonance": "none up to 12 THz, below which over 90% of the pure crystal's heat is carried", "the_guest's_neighbours": [{"to": "1 B", "distance_Å": 1.19, "stretching_constant_eV_per_Å2": 20.4}, {"to": "2 B", "distance_Å": 2.55, "stretching_constant_eV_per_Å2": 0.1}, {"to": "1 P", "distance_Å": 2.55, "stretching_constant_eV_per_Å2": 1.3}, {"to": "1 B", "distance_Å": 2.57, "stretching_constant_eV_per_Å2": 0.4}, {"to": "2 P", "distance_Å": 2.58, "stretching_constant_eV_per_Å2": 1.2}], "P's_neighbours_in_the_pure_crystal": [{"to": "4 B", "distance_Å": 1.96, "stretching_constant_eV_per_Å2": 9.3}], "principal_stiffnesses_against_moving_that_atom_alone_eV_per_Å2": {"H": [2.5, 2.8, 22.1], "P in the pure crystal": [23.3, 23.3, 23.3]}}, "HSE06": {"mean_conductivity_at_300_K_without_free_carriers_W_per_m_K": {"pure": 513, "1e17 per cm³": 510, "1e18 per cm³": 488, "1e19 per cm³": 365, "1e20 per cm³": 158, "1e21 per cm³": 53.0}, "defects_per_cm3_that_lower_it_by": {"a tenth": 2.3e+18, "half": 3.2e+19}, "with_1e20_defects_per_cm3": {"fall_at_300_K_percent": 69, "added_thermal_resistivity_at_300_K_m_K_per_kW": 4.4, "conductivity_at_300_K_with_part_of_the_scattering_W_per_m_K": {"the change of mass alone": 340, "the change of the bonds alone": 138}, "other_conductivities_W_per_m_K": {"at 200 K": {"pure": 1010, "with_defects": 249}, "at 400 K": {"pure": 339, "with_defects": 123}, "at 600 K": {"pure": 202, "with_defects": 90.7}, "with boundaries that limit free paths to 20 nm, at 300 K": {"pure": 35.3, "with_defects": 25.3}, "with boundaries that limit free paths to 100 nm, at 300 K": {"pure": 112, "with_defects": 52.2}, "with boundaries that limit free paths to 1000 nm, at 300 K": {"pure": 305, "with_defects": 90.0}}, "below_which_half_of_the_heat_is_carried_by_relaxation_times_at_300_K": {"frequency_THz": {"pure": 5.9}, "free_path_nm": {"pure": 550}}, "mean_scattering_rates_of_phonons_at_300_K_per_ns": {"1.5 THz": {"by_the_defects": 0.26, "by_their_mass_alone": 0.03, "by_their_bonds_alone": 0.24, "in_the_pure_crystal": 2.2}, "2 THz": {"by_the_defects": 0.82, "by_their_mass_alone": 0.093, "by_their_bonds_alone": 0.88, "in_the_pure_crystal": 4.2}, "3 THz": {"by_the_defects": 4.5, "by_their_mass_alone": 0.45, "by_their_bonds_alone": 12, "in_the_pure_crystal": 6.2}, "4 THz": {"by_the_defects": 17, "by_their_mass_alone": 1.4, "by_their_bonds_alone": 150, "in_the_pure_crystal": 6.6}, "6 THz": {"by_the_defects": 110, "by_their_mass_alone": 6.6, "by_their_bonds_alone": 160, "in_the_pure_crystal": 12}, "8 THz": {"by_the_defects": 150, "by_their_mass_alone": 26, "by_their_bonds_alone": 140, "in_the_pure_crystal": 32}}}, "lowest_resonance": "none up to 12 THz, below which over 90% of the pure crystal's heat is carried", "the_guest's_neighbours": [{"to": "1 B", "distance_Å": 1.19}, {"to": "2 B", "distance_Å": 2.52}, {"to": "1 P", "distance_Å": 2.54}, {"to": "1 B", "distance_Å": 2.55}, {"to": "2 P", "distance_Å": 2.57}], "P's_neighbours_in_the_pure_crystal": [{"to": "4 B", "distance_Å": 1.96, "stretching_constant_eV_per_Å2": 10.1}], "principal_stiffnesses_against_moving_that_atom_alone_eV_per_Å2": {"H": [2.4, 2.8, 22.5], "P in the pure crystal": [24.1, 24.1, 24.1]}}, "PBEsol": {"mean_conductivity_at_300_K_without_free_carriers_W_per_m_K": {"pure": 475, "1e17 per cm³": 470, "1e18 per cm³": 431, "1e19 per cm³": 288, "1e20 per cm³": 118, "1e21 per cm³": 38.7}, "defects_per_cm3_that_lower_it_by": {"a tenth": 1.1e+18, "half": 1.8e+19}, "with_1e20_defects_per_cm3": {"fall_at_300_K_percent": 75, "added_thermal_resistivity_at_300_K_m_K_per_kW": 6.3, "conductivity_at_300_K_with_part_of_the_scattering_W_per_m_K": {"the change of mass alone": 320, "the change of the bonds alone": 112}, "other_conductivities_W_per_m_K": {"at 200 K": {"pure": 938, "with_defects": 183}, "at 400 K": {"pure": 314, "with_defects": 92.3}, "at 600 K": {"pure": 187, "with_defects": 68.2}, "with boundaries that limit free paths to 20 nm, at 300 K": {"pure": 33.5, "with_defects": 23.2}, "with boundaries that limit free paths to 100 nm, at 300 K": {"pure": 104, "with_defects": 44.4}, "with boundaries that limit free paths to 1000 nm, at 300 K": {"pure": 280, "with_defects": 67.9}}, "below_which_half_of_the_heat_is_carried_by_relaxation_times_at_300_K": {"frequency_THz": {"pure": 5.5}, "free_path_nm": {"pure": 600}}, "mean_scattering_rates_of_phonons_at_300_K_per_ns": {"1.5 THz": {"by_their_mass_alone": 0.034, "in_the_pure_crystal": 2.5}, "2 THz": {"by_their_mass_alone": 0.11, "in_the_pure_crystal": 4.5}, "3 THz": {"by_their_mass_alone": 0.51, "by_their_bonds_alone": 88, "in_the_pure_crystal": 5.9}, "4 THz": {"by_their_mass_alone": 1.6, "in_the_pure_crystal": 6.4}, "6 THz": {"by_their_mass_alone": 7.9}, "8 THz": {"by_the_defects": 150, "by_their_mass_alone": 28, "by_their_bonds_alone": 140, "in_the_pure_crystal": 41}}}, "lowest_resonance": {"frequency_THz": 5.2}, "the_guest's_neighbours": [{"to": "1 B", "distance_Å": 1.19}, {"to": "1 B", "distance_Å": 2.48}, {"to": "2 B", "distance_Å": 2.53}, {"to": "2 P", "distance_Å": 2.53}, {"to": "1 P", "distance_Å": 2.58}], "P's_neighbours_in_the_pure_crystal": [{"to": "4 B", "distance_Å": 1.96, "stretching_constant_eV_per_Å2": 9.5}], "principal_stiffnesses_against_moving_that_atom_alone_eV_per_Å2": {"H": [2.3, 2.6, 23.2], "P in the pure crystal": [22.4, 22.4, 22.4]}}}, "structure": {"host": {"cell_in_Å": {"r²SCAN": {"a": 4.532}, "HSE06": {"a": 4.516}, "PBEsol": {"a": 4.521}}, "sites_in_r²SCAN": [["B", "4a", 0.0, 0.0, 0.0], ["P", "4c", 0.25, 0.25, 0.25]], "starting_structure": "a measured one from the Crystallography Open Database"}, "the_guest's_place_in_r²SCAN_as_fractions_of_the_cell": [0.351, 0.139, 0.361], "nearby_atoms_in_r²SCAN_in_Å_from_the_guest_with_x_along_a_and_y_in_the_plane_of_a_and_b": [["H", 0.0, 0.0, 0.0], ["B", 0.71, -0.68, 0.68], ["B", -1.69, -0.72, -1.76], ["B", -1.69, 1.76, 0.72], ["P", -0.44, -1.77, 1.77], ["B", 0.74, 1.74, -1.74], ["P", 1.81, 0.49, 1.77], ["P", 1.81, -1.77, -0.49], ["P", -2.7, -1.74, -0.51], ["P", -2.7, 0.51, 1.75], ["P", -0.46, -1.76, -2.77], ["P", -0.46, 2.77, 1.76], ["P", 1.79, 2.76, -0.5], ["P", 1.79, 0.5, -2.76], ["B", -1.58, -2.89, 0.63], ["B", -1.58, -0.63, 2.89], ["B", 0.68, -2.89, -1.63], ["B", 0.68, 1.63, 2.89], ["B", 2.93, 1.63, 0.63], ["B", 2.93, -0.63, -1.63]]}, "notes": {"on all the methods": ["These values are for this defect alone, spread at random, with no clusters or precipitates. The higher concentrations may be far more than the crystal can dissolve.", "A charged defect comes with free carriers or with other defects that balance its charge, and their own scattering is left out, as is any heat that carriers conduct. For a shallow dopant, the free carriers can scatter more than the dopant does.", "Scattering by the defect's spin, or by its hopping between equivalent distortions, is left out.", "In r²SCAN the guest has moved 0.8 Å off the site of the P that it replaces, so it isn't a plain substitution.", "Spin–orbit coupling is left out.", "In r²SCAN, the added resistivity at 1e20 per cm³ changes by 0.3% without the finest mesh of wavevectors, by relaxation times, and by 1.2% if the second neighbours' own force constants come from the strain alone.", "In the small supercell, one k-point leaves a force of up to 0.13 eV/Å in r²SCAN on the structure that was relaxed with several. So the defect feels its periodic images strongly there, and the other methods' differences from r²SCAN are less sure.", "The pure crystal's own force constants and scattering rates were calculated once beforehand, in 77 core-hours, which the runs below leave out.", "VASP prints its BRMIX warning once in a charged cell's first, rough run, since that starts from neutral atoms' density. That one is harmless."]}, "run_times": ["r²SCAN relaxation in VASP, 2 runs (64 to 216 atoms): 287 to 504 s each on 32 vCPUs (AMD EPYC, Intel Xeon).", "r²SCAN relaxation in VASP (64 atoms): 91 s on 16 vCPUs (AMD EPYC).", "r²SCAN force constants in VASP, 2 runs (64 atoms): 298 to 2,136 s each on 16 vCPUs (AMD EPYC).", "the change in the force constants, and the supercell's stability, 4 runs: 1 to 2 s each on 4 vCPUs (AMD EPYC, Intel Xeon).", "r²SCAN force constants in VASP, 7 runs (216 atoms): 749 to 1,328 s each on 32 vCPUs (AMD EPYC, Intel Xeon).", "the T-matrix, and the Boltzmann equation in phono3py, 3 runs: 347 to 443 s each on 16 vCPUs (AMD EPYC, Intel Xeon).", "the scattering's phase shifts, for any resonances, 3 runs: 81 to 90 s each on 16 vCPUs (AMD EPYC, Intel Xeon).", "HSE06 relaxation in VASP (64 atoms): 325 s on 16 vCPUs (Intel Xeon).", "HSE06 single point, with the orbitals' phases, in VASP (64 atoms): 151 s on 16 vCPUs (Intel Xeon).", "HSE06 force constants in VASP, 3 runs (64 atoms): 1,380 to 1,753 s each on 16 vCPUs (AMD EPYC, Intel Xeon).", "PBEsol relaxation in VASP (64 atoms): 159 s on 16 vCPUs (Intel Xeon).", "PBEsol force constants in VASP (64 atoms): 715 s on 16 vCPUs (AMD EPYC)."]}